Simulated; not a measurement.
{"property": "the formation energy and dipole of a step, from a vicinal face", "crystal": "NiAl, in the B2 structure", "terrace": "(110)", "step": "the step along [001]", "vicinal_face": "(210)", "PBEsol_sizes_ang": {"terraces' width": 6.07, "step's period": 2.86, "step's height": 2.02}, "series": ["The step along [001] on NiAl(110), by the terraces' width", "The step along [001] between (110) terraces, on the (210) faces of B2 crystals, by the crystal"], "method": "Plane-wave PAW DFT in VASP 6.6.1, in r²SCAN+rVV10, PBEsol, RPBE and LDA, with the datasets Al and Ni (made for PBE), a cutoff of 400 eV and 0.3 eV of first-order Methfessel–Paxton smearing, from which the energies are extrapolated to none. In rVV10, b is 11.95. PBEsol relaxed the atoms, keeping their symmetry, until no force passed 0.009 eV/Å, with rough real-space projectors and 40 k-points in the whole zone. Each method's energy is a single point on that structure, stretched to the method's own bulk lattice, on 216 k-points in PBEsol and as dense a mesh in the others. Each slab's energy includes a small correction for the truncation of its Ewald sum. The runs have no spin. There is no spin–orbit, zero-point or thermal term. No reconstruction was tried, though some real faces and edges have one.", "definitions": "A vicinal face is a regular staircase of terraces and steps, each one layer high. The step's energy is the face's energy less that of its terraces, for each period or length of step, so it includes the steps' interaction at this spacing. The terraces' part is read from a straight line through the energies of relaxed flat slabs of 4 to 13 layers, whose single points have 924 k-points, at as many Ni atoms for the area projected on the terrace. That fit, and the mean that gives the terrace's work function, weight the thicker slabs more. The edge can end at different rows of atoms, and 2 such endings are given, from the lowest in PBEsol up. No edge with partly filled rows or swapped atoms was tried. An edge with more or less Al has an energy that depends on the chemical potentials. It's given midway between the limits that the pure elements set at 0 K, and at each limit, though other compounds may narrow that range. The dipole is the fall in the work function from the flat terrace's, times the face's area for each period of step and the vacuum's permittivity, and is positive with its positive end outward. Each slab was cut from the bulk crystal with a centre of inversion, so that its two faces are alike, and no atom is held. Lengths are in Å, and atoms are listed from the outermost in. Neighbours are those within 2.98 Å as cut. An atom's move and the mean change in its distances to them are from the slab as cut. Its d centre is the mean energy of its filled d states, relative to the Fermi level.", "known_errors": "This method missed our check against 13 measured step energies, some of which are free energies at high temperature. r²SCAN+rVV10's median error was 17% (PBEsol 11%, LDA 14%, RPBE 41%), within our mark of 20%, but only 61% of clearly different pairs came in the right order, where we asked for 80%. Its eight values on Cu, Ag, Pt and Pb were all within 20%, and two on TiN(100) within 31%. On Nb(110) it was five times the measured value, whose surface probably held oxygen. Its dipoles were 28% under the measured one on Cu(111), and 76% under on Pt(111). In PBEsol tests, steps' energies on Cu(111), Cu(100), Ru(0001), Mo(110) and Ir(111) stayed within ±1.5% in slabs 16 to 24 Å thick. Al's were up to 17% higher at 18 Å than at 24 Å with a denser k-mesh and wider smearing, and their dipoles were up to 3.5 times as large, or of the other sign. From 24 to 36 Å, four of Al's then stayed within ±3%, though their dipoles still moved by 10 to 28%. One on Ir(110) varied by ±9% from 18 to 30 Å, one on Pb(100) by ±10% from 18 to 24 Å, and one on Pb(111) by ±13% from 18 to 36 Å. On wide terraces of Cu and Ag, a k-mesh 1.7 times as dense each way moved them by 1 to 3%. Relaxing in each method moved those on Cu, Ru, Mo and TiN(100) by at most 0.5%. None of 13 steps found a lower structure when shaken in a cell twice as long.", "endings": [{"ending": "the first, in which the atom with fewest neighbours is Al, with 8, and each period has 0.5 more Al atoms than the crystal and its terraces would have", "step_energy_meV_per_period": {"r²SCAN+rVV10": 330, "PBEsol": 329, "RPBE": 340, "LDA": 311}, "step_energy_meV_per_ang": {"r²SCAN+rVV10": 115.6, "PBEsol": 114.8, "RPBE": 116.5, "LDA": 109.7}, "agreement": "The methods agree on its sign, and their range is 9% of their mean.", "step_energy_at_the_Ni-rich_limit_meV_per_period": {"r²SCAN+rVV10": 675, "PBEsol": 668, "RPBE": 662, "LDA": 666}, "step_energy_at_the_Al-rich_limit_meV_per_period": {"r²SCAN+rVV10": -14, "PBEsol": -11, "RPBE": 18, "LDA": -44}, "changes_in_PBEsol's_energy_per_period_in_numerical_checks": {"a slab about 13 Å thick in place of 18": "-5 meV (2%)", "a k-mesh about 1.25 times as coarse each way": "-4 meV (1%)", "the two flat slabs of the nearest thicknesses in place of the line through all": "-2 meV (1%)"}, "trial_with_spin": "In r²SCAN+rVV10, on the relaxation's k-mesh and begun with 1 μB on each transition-metal atom, the thinner slab kept no moment over 0.05 μB.", "vicinal_face's_surface_energy_J_per_m2": {"r²SCAN+rVV10": 2.201, "PBEsol": 2.008, "RPBE": 1.652, "LDA": 2.069}, "vicinal_face's_work_function_eV": {"r²SCAN+rVV10": 4.44, "PBEsol": 4.37, "RPBE": 4.23, "LDA": 4.51}, "step_dipole_debye_per_period": {"r²SCAN+rVV10": 0.23, "PBEsol": 0.222, "RPBE": 0.2, "LDA": 0.228}, "change_in_PBEsol's_dipole_on_the_thinner_slab": "-0.010 debye (5%)", "in_PBEsol": {"missing_neighbours_per_period_beyond_the_terraces'": 2.0, "fall_in_the_step's_energy_by_relaxation_meV_per_period": 28, "slab": {"face": "(210)", "atoms": {"Al": 14, "Ni": 13}, "thickness_in_the_terrace's_layers": 8.7, "cell_ang": [[2.863, 0.0, 0.0], [0.0, 6.402, 0.0], [0.0, 0.0, 28.6]], "upper_face's_atoms_that_lack_neighbours": ["Al at 1.43 5.62 22.55; 8 neighbours; moved by +0.00 -0.14 -0.07; bonds -1.3%", "Ni at 0.00 3.86 21.84; 10 neighbours; moved by +0.00 +0.02 -0.14; bonds -2.4%; d centre -2.12 eV", "Al at 1.43 1.96 21.44; 11 neighbours; moved by +0.00 +0.04 +0.10; bonds +0.7%", "Ni at 0.00 0.07 20.75; 13 neighbours; moved by +0.00 +0.07 +0.05; bonds +0.3%; d centre -2.37 eV"]}}}, {"ending": "the second, in which the atom with fewest neighbours is Ni, with 8, and each period has 0.5 fewer Al atoms than the crystal and its terraces would have", "step_energy_meV_per_period": {"r²SCAN+rVV10": 983, "PBEsol": 927, "RPBE": 735, "LDA": 998}, "step_energy_meV_per_ang": {"r²SCAN+rVV10": 344.2, "PBEsol": 323.9, "RPBE": 252.0, "LDA": 351.6}, "agreement": "The methods agree on its sign, and their range is 29% of their mean.", "step_energy_at_the_Ni-rich_limit_meV_per_period": {"r²SCAN+rVV10": 639, "PBEsol": 588, "RPBE": 413, "LDA": 643}, "step_energy_at_the_Al-rich_limit_meV_per_period": {"r²SCAN+rVV10": 1328, "PBEsol": 1267, "RPBE": 1057, "LDA": 1353}, "changes_in_PBEsol's_energy_per_period_in_numerical_checks": {"a slab about 13 Å thick in place of 18": "+2 meV (0%)", "a k-mesh about 1.25 times as coarse each way": "-2 meV (0%)", "the two flat slabs of the nearest thicknesses in place of the line through all": "+1 meV (0%)"}, "trial_with_spin": "In r²SCAN+rVV10, on the relaxation's k-mesh and begun with 1 μB on each transition-metal atom, the thinner slab kept no moment over 0.05 μB.", "vicinal_face's_surface_energy_J_per_m2": {"r²SCAN+rVV10": 2.774, "PBEsol": 2.531, "RPBE": 1.985, "LDA": 2.68}, "vicinal_face's_work_function_eV": {"r²SCAN+rVV10": 4.66, "PBEsol": 4.64, "RPBE": 4.4, "LDA": 4.86}, "step_dipole_debye_per_period": {"r²SCAN+rVV10": 0.124, "PBEsol": 0.091, "RPBE": 0.115, "LDA": 0.061}, "change_in_PBEsol's_dipole_on_the_thinner_slab": "+0.010 debye (11%)", "in_PBEsol": {"missing_neighbours_per_period_beyond_the_terraces'": 2.0, "fall_in_the_step's_energy_by_relaxation_meV_per_period": 31, "slab": {"face": "(210)", "atoms": {"Ni": 14, "Al": 13}, "thickness_in_the_terrace's_layers": 9.3, "cell_ang": [[2.863, 0.0, 0.0], [0.0, 6.402, 0.0], [0.0, 0.0, 28.6]], "upper_face's_atoms_that_lack_neighbours": ["Ni at 0.00 5.76 22.46; 8 neighbours; moved by +0.00 +0.00 -0.16; bonds -2.4%; d centre -1.55 eV", "Al at 1.43 3.84 22.04; 10 neighbours; moved by +0.00 +0.00 +0.06; bonds +0.4%", "Ni at 0.00 1.94 21.33; 11 neighbours; moved by +0.00 +0.02 -0.01; bonds -0.5%; d centre -1.93 eV", "Al at 1.43 0.03 20.71; 13 neighbours; moved by +0.00 +0.03 +0.01; bonds -0.4%"]}}}], "terrace's_surface_energy_J_per_m2": {"r²SCAN+rVV10": 2.014, "PBEsol": 1.813, "RPBE": 1.44, "LDA": 1.889}, "terrace's_work_function_eV": {"r²SCAN+rVV10": 4.91, "PBEsol": 4.83, "RPBE": 4.63, "LDA": 4.99}, "crystal's_formation_energy_eV_per_formula_unit": {"r²SCAN+rVV10": -1.38, "PBEsol": -1.36, "RPBE": -1.29, "LDA": -1.42}, "bulk_lattices_ang": {"r²SCAN+rVV10": {"a": 2.857}, "PBEsol": {"a": 2.863}, "RPBE": {"a": 2.916}, "LDA": {"a": 2.837}}, "run_times": ["r²SCAN+rVV10 fit of a bulk lattice, in VASP, 3 runs (1 to 2 atoms): 113 to 470 s each on 16 vCPUs (AMD EPYC).", "PBEsol fit of a bulk lattice, in VASP, 3 runs (1 to 2 atoms): 15 to 123 s each on 16 vCPUs (AMD EPYC).", "RPBE fit of a bulk lattice, in VASP, 3 runs (1 to 2 atoms): 18 to 62 s each on 16 vCPUs (AMD EPYC, Intel Xeon).", "LDA fit of a bulk lattice, in VASP, 3 runs (1 to 2 atoms): 18 to 122 s each on 16 vCPUs (AMD EPYC).", "PBEsol relaxation of a slab, in VASP, 14 runs (8 to 27 atoms): 165 to 1,260 s each on 16 vCPUs (AMD EPYC, Intel Xeon).", "r²SCAN+rVV10 single point of a slab, in VASP, 15 runs (8 to 27 atoms): 500 to 7,046 s each on 16 vCPUs (AMD EPYC, Intel Xeon).", "PBEsol single point of a slab, in VASP, 16 runs (8 to 27 atoms): 164 to 2,080 s each on 16 vCPUs (AMD EPYC, Intel Xeon).", "RPBE single point of a slab, in VASP, 12 runs (8 to 27 atoms): 208 to 2,611 s each on 16 vCPUs (AMD EPYC).", "LDA single point of a slab, in VASP, 12 runs (8 to 27 atoms): 182 to 2,411 s each on 16 vCPUs (AMD EPYC, Intel Xeon)."]}